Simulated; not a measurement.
{"formula": "Cs2BaPb2S4", "space_group": "C2/m", "property": "relaxed structure and formation energy", "method": {"name": "r²SCAN+rVV10", "program": "dft"}, "notes": ["A learned potential took the relaxation's first steps, and DFT finished it. No distortion of lower symmetry was looked for, except any that an order of spins or orbitals brings, so the crystal may be unstable against one.", "The values with spin–orbit coupling rest on a further run, with no atom moved. All the others leave it out. In our tests on four compounds of Pb, formation energies lay 0.12 eV per atom below measured enthalpies on average without the coupling, and 0.03 below with it.", "The hull is built from a list of measured and predicted phases of these elements, in the same method. Most of those were relaxed by a learned potential and then loosely by DFT, which in a few left the potential's cell as it was.", "Without spin–orbit coupling, which lowers free atoms of Tl, Pb, Bi and Po, the cohesive energy is too high.", "A label such as S1 counts that element's sites, in the structure's order.", "The formation energy is relative to bcc Cs, bcc Ba, fcc Pb and orthorhombic S₈.", "Our list of phases has no other structure of this formula, so none was compared.", "With spin–orbit coupling a gap in r²SCAN+rVV10 is usually too narrow, so it needn't be nearer the real one than the gap without."], "caution": "Some of these results are doubtful; see the notes after them.", "values": {"formation_energy_eV_per_atom": -1.291, "energy_above_hull_meV_per_atom": 8, "cohesive_energy_eV_per_atom": 3.77, "band_gap_eV": 1.59, "gap_is_direct": false, "least_direct_gap_eV": 1.63, "density_g_per_cm3": 5.09, "volume_Å3_per_atom": 34.26, "magnetic_order": "none", "formation_energy_with_spin_orbit_eV_per_atom": -1.259, "band_gap_with_spin_orbit_eV": 1.46, "least_direct_gap_with_spin_orbit_eV": 1.5, "dimensions_of_bonding": 3, "is_polar": false, "nearest_neighbours_Å": {"Pb–S": 2.6, "Ba–S": 3.12, "Cs–S": 3.52}, "neighbours": {"Cs": "7 S at 3.52 to 3.88 Å and 1 Pb at 3.77 Å", "Ba": "6 S (2 at 3.12 and 4 at 3.15 Å) [BaS₆ octahedron, angles 83 to 97°]", "Pb": "3 S (1 at 2.60 and 2 at 2.74 Å) [PbS₃ trigonal pyramid]", "S1": "2 Pb at 2.74 Å (101° apart), 1 Ba at 3.12 Å and 3 Cs (1 at 3.52 and 2 at 3.88 Å)", "S2": "1 Pb at 2.60 Å, 2 Ba at 3.15 Å and 4 Cs (2 at 3.66 and 2 at 3.75 Å)"}, "shortest_distances_of_other_pairs_Å": {"Pb–Pb": 3.48, "Ba–Pb": 3.99}, "lowest_mixture_of_other_formulas": [{"formula": "Cs6Pb2S5", "space_group": "P-1", "share_of_atoms": 0.481, "formation_energy_eV_per_atom": -1.154, "structure_is_by_analogy": true}, {"formula": "Ba3PbS4", "space_group": "Cmcm", "share_of_atoms": 0.296, "formation_energy_eV_per_atom": -2.004, "structure_is_by_analogy": true}, {"formula": "PbS", "space_group": "Fm-3m", "share_of_atoms": 0.222, "formation_energy_eV_per_atom": -0.671}], "energy_above_that_mixture_meV_per_atom": 8}, "structure": {"cell": {"a": 18.844, "b": 4.243, "c": 8.77, "beta": 118.4}, "sites": [["Cs", "4i", 0.1176, 0, 0.544], ["Ba", "2a", 0, 0, 0], ["Pb", "4i", 0.3134, 0, 0.9628], ["S", "4i", 0.1866, 0, 0.2354], ["S", "4i", 0.4608, 0, 0.2156]], "relaxed_in": "r²SCAN+rVV10", "before_relaxation": {"source": "a calculated one from the Alexandria database", "space_group": "C2/m", "cell": {"a": 19.086, "b": 4.351, "c": 8.919, "beta": 117.35}, "sites": [["Cs", "4i", 0.1193, 0, 0.5421], ["Ba", "2a", 0, 0, 0], ["Pb", "4i", 0.3156, 0, 0.9664], ["S", "4i", 0.1843, 0, 0.2275], ["S", "4i", 0.4607, 0, 0.2126]]}}, "notes_on_the_results": {"notes": ["Through its 6 S, Ba shares edges with 2 Ba and 4 Pb. Through its 3 S, Pb shares edges with 2 Ba, and corners with 2 Pb (Pb–S–Pb 101°). That count leaves out Cs.", "No moments survive from a start with parallel spins.", "The band gap is indirect, from a point near k = (0.06, 0.09, 0.01) to Γ. At their nearest, the two edges' k-points lie 0.14 Å⁻¹ apart. The least direct gap lies at Γ. Here k is in the reciprocal axes of the conventional cell.", "Spin–orbit coupling narrows the gap in r²SCAN+rVV10 little, if at all. In our tests on such compounds of Pb, Bi or Po, that gap was typically 20 to 30% narrower than HSE06's, which may itself be too wide."], "on_the_method": {"known_error": "On compounds with a large volume per atom in our tests, it missed measured formation enthalpies by 0.06 eV per atom and volumes by 1.7% on average. Its competing phases and elements may have used any of our builds. Put on one zero, their energies agreed within 0.13 meV per atom in nine of ten, but about one magnetic run in fifty ended in another state."}}, "run_times": {"relaxation_and_ground_state": ["The learned potential PET-MAD, first guess at the structure, which DFT may not use (9 atoms): 18 s on 4 vCPUs (Intel Xeon).", "r²SCAN+rVV10 single point, 3 runs (9 atoms): from 9 s (24 k-points) to 18 s (135 k-points) on 4 vCPUs (Intel Xeon), summing to 39 s.", "r²SCAN+rVV10 relaxation (9 atoms, 36 k-points, 8 steps): 11 s on 16 vCPUs (Intel Xeon).", "r²SCAN+rVV10 single point with band energies (9 atoms, 36 k-points, bands at 86 k-points): 8 s on 16 vCPUs (Intel Xeon).", "r²SCAN+rVV10 single point with band energies, 2 runs (9 atoms, 36 k-points): 19 s (bands at 20 k-points) and 20 s (bands at 15 k-points) on 4 vCPUs (Intel Xeon).", "r²SCAN+rVV10+SOC single point with band energies, 2 runs (9 atoms, 24 k-points): 5 s (bands at 12 k-points) and 10 s (with a search for the band edges over many further k-points) on 16 vCPUs.", "Together these used 15 vCPU-minutes."]}}